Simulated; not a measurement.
{"material": "amorphous SiO₂/largely crystalline HfO₂ with an oxide layer of 75% Ce and 25% V", "family": "dipole layers between amorphous silica and largely crystalline hafnia", "design": {"dopant": "V", "codopant": "Ce", "share": 75}, "added_cations_1e14_per_cm2": {"Ce": 5.44, "V": 1.81}, "method": "Learned potentials made this structure. NEP89 quenched the two films, and PET-MAD relaxed them, and then, with every mass set to 25 u, melted the middle of the stack at 5000 K, held it at 3200 K for 4.5 ps, cooled it to 1400 K in 9 ps and then to 100 K, and relaxed it. r²SCAN at 500 eV (PAW, Γ point, dipole correction) then relaxed it for up to 12 steps, towards 0.12 eV/Å. Atoms tagged 0 stayed where the potentials put them, and those tagged 2 moved as one body. The undoped stacks' and crystalline oxides' values were calculated beforehand in the DFT code, with the same PAW files. A threshold shift is the vacuum step of a blank, which is the same stack with a layer of HfO₂, less this stack's.", "check_against_measurements": "This method missed its check: for six elements, differences between mean shifts were 0.32 V off, where 0.25 was allowed and predicting no change gives 0.44. That supports a large change's direction, and not its size. The other quantities are unchecked. No measured shift was compared for Ce. No measured shift was compared for V.", "limits": "There is no silicon channel, gate metal or fixed charge, and the layer was put at the interface by hand. The potentials have no explicit long-range electrostatics. PET-MAD's energies favour large dipoles more than r²SCAN's do, so it probably exaggerates differences between layers. The slab's free faces can set its gap. The melt's height is fixed by an assumed volume for each oxide, which the added thickness mostly repeats.", "note": "This is one small glass. Its step scatters from glass to glass by 0.6 to 1.2 V, depending on the layer, so only the mean of many is a prediction. A state's shares are as the DFT code divides it among the atoms, and another division would give other shares.", "zero_of_the_shifts": "The blank only adds HfO₂ to HfO₂, which should shift nothing, yet its vacuum step lies 0.26 ± 0.05 V from that of the stack with no layer, for an unknown cause. So the zero of these shifts is unsure by about that much, and those from the blank were mostly more negative than the measured ones.", "threshold_shift_of_all_cells_V": {"mean": -0.461, "standard_error": 0.061, "cells": 122, "mean_from_the_stack_with_no_layer": -0.198}, "r2SCAN": {"vacuum_step_hafnia_less_silica_eV": -0.268, "slab_gap_eV": 0.374, "highest_filled_state_shares": {"Si": 0.0, "O": 0.96, "Hf": 0.04, "Ce": 0.0, "V": 0.0}, "lowest_empty_state_shares": {"Si": 0.0, "O": 0.04, "Hf": 0.0, "Ce": 0.96, "V": 0.0}, "threshold_shift_V": -1.276, "largest_force_left_eV_per_angstrom": 0.042, "dopants": {"Ce": {"effective_coordination_number": 4.39, "oxygen_bond_angstrom": 2.194, "share_of_its_oxygens_on_Si": 0.59, "share_of_its_oxygens_on_Hf": 0.44}, "V": {"effective_coordination_number": 3.88, "oxygen_bond_angstrom": 1.7, "share_of_its_oxygens_on_Si": 0.25, "share_of_its_oxygens_on_Hf": 0.62}}, "Si_O_Si_bridges": 37, "oxygens_on_one_Si": 22, "O_O_bonds": 0}, "structure_from_the_learned_potentials": {"cell_angstrom": [10.5, 10.5, 30.0], "elements": "Si O Si Si Si O O O O Si O O Si O O O O O Si O O Si O O Si Si O Si O Si O O O O Si O O Si O Si O O O Si Si O Si Si Si O Si O O O Si O O O O O O O O Si O O O O O Si O O Hf O Hf O O O O O O Hf O O O Hf Hf O Hf O O Hf Hf Hf O O Hf O Hf O O Hf Hf Hf O Hf O O O Hf O O Hf Hf Hf O O O O O O Hf O O Hf O O O O O O O O O O Hf O O Hf Hf O O O O Ce O O O O O O V O O O O Ce O Ce O O O O Ce Ce Ce O O V", "tags": "0000100111000100000111001101100111011011100001101100001110011011110010002212121222122121222221112111211221222211221221211221112222211111121111111111111111111111111111111", "positions_angstrom": [[8.664, 9.329, 6.454], [10.185, 8.838, 6.393], [7.684, 6.596, 6.307], [7.259, 2.282, 8.733], [0.404, 5.751, 11.371], [2.057, 10.131, 6.375], [5.978, 1.662, 7.939], [1.937, 8.139, 13.534], [0.805, 10.039, 15.864], [2.767, 2.384, 9.354], [9.453, 3.037, 5.46], [3.985, 9.291, 7.85], [4.941, 5.082, 6.48], [2.019, 9.416, 10.935], [10.035, 4.465, 7.709], [1.264, 8.725, 8.439], [8.048, 9.364, 7.974], [1.68, 3.224, 8.506], [7.469, 8.053, 8.774], [0.648, 3.638, 18.78], [3.324, 7.551, 9.65], [8.25, 10.321, 15.001], [6.226, 5.941, 5.964], [8.746, 0.332, 5.844], [5.269, 4.391, 9.425], [5.331, 5.928, 12.234], [8.416, 2.32, 7.618], [5.564, 9.122, 11.862], [4.126, 3.232, 9.614], [5.539, 1.998, 6.393], [4.389, 0.881, 6.123], [3.86, 5.865, 12.889], [0.977, 7.139, 10.73], [7.727, 1.483, 10.048], [3.386, 0.126, 7.164], [6.709, 0.416, 15.088], [0.109, 4.923, 10.012], [2.026, 5.938, 6.328], [1.448, 2.618, 13.469], [6.309, 3.523, 13.846], [6.741, 3.746, 9.236], [6.88, 1.986, 5.471], [7.811, 8.13, 5.706], [4.512, 8.522, 9.151], [0.859, 4.606, 8.623], [1.965, 0.251, 13.435], [1.048, 2.906, 11.917], [1.22, 8.806, 6.817], [3.195, 5.734, 17.177], [5.301, 5.372, 10.708], [9.922, 4.499, 6.08], [8.8, 5.603, 5.685], [1.813, 5.718, 7.928], [5.887, 7.891, 8.633], [3.345, 2.607, 17.03], [4.699, 3.05, 13.913], [7.097, 2.501, 12.864], [4.932, 5.23, 8.084], [3.539, 5.602, 5.862], [4.98, 9.446, 10.393], [10.016, 2.505, 11.699], [0.9, 5.006, 5.564], [6.335, 5.036, 13.162], [1.832, 8.176, 9.852], [7.996, 7.967, 10.263], [6.436, 6.993, 19.198], [4.967, 3.49, 6.169], [1.839, 7.519, 6.074], [2.067, 2.198, 10.836], [8.409, 1.913, 6.046], [7.998, 6.759, 7.922], [3.024, 1.074, 8.408], [6.463, 5.35, 23.014], [7.575, 3.601, 22.724], [2.604, 9.304, 19.452], [10.296, 0.098, 22.526], [9.227, 0.874, 14.148], [7.906, 1.852, 24.538], [3.994, 0.123, 19.768], [5.097, 1.848, 24.49], [10.295, 3.594, 22.522], [3.799, 0.098, 24.113], [6.476, 0.523, 18.424], [2.327, 0.097, 22.721], [7.577, 0.103, 22.724], [0.666, 1.264, 14.927], [1.212, 1.848, 23.003], [8.742, 5.536, 19.814], [1.213, 8.848, 23.005], [2.655, 8.849, 24.535], [2.654, 1.85, 24.529], [9.051, 3.598, 24.111], [1.213, 5.347, 23.004], [7.486, 3.823, 20.2], [6.666, 1.978, 20.836], [1.153, 1.813, 20.862], [6.464, 8.852, 23.012], [7.638, 6.216, 15.454], [8.172, 7.824, 19.788], [1.158, 5.172, 20.797], [5.047, 0.101, 22.53], [4.732, 6.31, 20.166], [0.219, 5.824, 19.197], [9.05, 0.1, 24.112], [7.908, 5.349, 24.54], [2.171, 8.433, 15.81], [10.349, 1.849, 24.482], [5.098, 5.349, 24.488], [2.325, 7.098, 22.722], [6.461, 1.851, 23.013], [8.7, 10.452, 16.576], [8.774, 2.577, 18.708], [3.8, 7.097, 24.114], [3.797, 3.598, 24.113], [5.854, 0.187, 20.28], [10.294, 7.097, 22.522], [5.097, 8.848, 24.485], [2.447, 1.938, 15.826], [2.654, 5.348, 24.534], [3.061, 6.53, 15.748], [6.358, 5.201, 20.965], [9.053, 7.098, 24.113], [7.907, 8.854, 24.539], [6.631, 3.941, 18.42], [2.221, 3.484, 20.215], [8.866, 9.786, 19.573], [5.046, 7.098, 22.529], [10.349, 5.346, 24.479], [5.046, 3.598, 22.53], [2.326, 3.6, 22.717], [10.349, 8.843, 24.481], [9.451, 4.978, 17.27], [0.202, 7.66, 16.284], [6.663, 8.932, 20.846], [0.79, 10.358, 18.621], [9.963, 9.164, 17.553], [10.232, 2.448, 16.306], [7.575, 7.102, 22.729], [8.397, 1.325, 11.892], [10.45, 0.178, 20.411], [2.589, 8.543, 17.652], [2.94, 2.553, 18.555], [3.725, 9.673, 15.406], [10.299, 7.715, 19.163], [9.636, 6.278, 15.04], [6.892, 3.458, 15.378], [9.527, 10.093, 11.74], [9.826, 6.253, 12.466], [3.388, 4.196, 16.534], [8.243, 7.848, 17.763], [0.842, 5.063, 14.807], [2.489, 9.407, 12.629], [1.879, 5.804, 18.064], [4.545, 6.078, 17.975], [1.396, 4.578, 12.013], [5.866, 7.52, 12.171], [6.9, 5.944, 17.374], [4.282, 9.608, 12.786], [6.981, 1.884, 17.06], [6.878, 9.969, 12.211], [4.77, 1.896, 16.68], [1.148, 9.212, 20.9], [3.78, 4.622, 20.284], [8.673, 8.376, 12.191], [4.478, 0.821, 14.635], [2.736, 4.582, 14.179], [3.485, 7.774, 20.22], [8.489, 8.826, 14.396], [9.908, 3.364, 17.689]]}, "structure_after_r2SCAN": {"cell_angstrom": [10.5, 10.5, 30.0], "elements": "Si O Si Si Si O O O O Si O O Si O O O O O Si O O Si O O Si Si O Si O Si O O O O Si O O Si O Si O O O Si Si O Si Si Si O Si O O O Si O O O O O O O O Si O O O O O Si O O Hf O Hf O O O O O O Hf O O O Hf Hf O Hf O O Hf Hf Hf O O Hf O Hf O O Hf Hf Hf O Hf O O O Hf O O Hf Hf Hf O O O O O O Hf O O Hf O O O O O O O O O O Hf O O Hf Hf O O O O Ce O O O O O O V O O O O Ce O Ce O O O O Ce Ce Ce O O V", "tags": "0000100111000100000111001101100111011011100001101100001110011011110010002212121222122121222221112111211221222211221221211221112222211111121111111111111111111111111111111", "positions_angstrom": [[8.664, 9.329, 6.454], [10.185, 8.838, 6.393], [7.684, 6.596, 6.307], [7.259, 2.282, 8.733], [0.477, 5.768, 11.372], [2.057, 10.131, 6.375], [5.978, 1.662, 7.939], [2.054, 8.203, 13.491], [1.088, 10.091, 15.82], [2.791, 2.394, 9.338], [9.453, 3.037, 5.46], [3.985, 9.291, 7.85], [4.941, 5.082, 6.48], [2.077, 9.464, 10.906], [10.035, 4.465, 7.709], [1.264, 8.725, 8.439], [8.048, 9.364, 7.974], [1.68, 3.224, 8.506], [7.469, 8.053, 8.774], [0.947, 3.728, 18.725], [3.329, 7.554, 9.66], [8.508, 10.364, 14.971], [6.226, 5.941, 5.964], [8.746, 0.332, 5.844], [5.292, 4.397, 9.413], [5.449, 5.953, 12.193], [8.416, 2.32, 7.618], [5.674, 9.134, 11.826], [4.151, 3.241, 9.6], [5.539, 1.998, 6.393], [4.389, 0.881, 6.123], [3.998, 5.876, 12.879], [0.984, 7.19, 10.746], [7.764, 1.49, 10.038], [3.386, 0.126, 7.164], [6.965, 0.443, 15.055], [0.133, 4.962, 10.013], [2.026, 5.938, 6.328], [1.562, 2.673, 13.442], [6.485, 3.57, 13.788], [6.76, 3.749, 9.226], [6.88, 1.986, 5.471], [7.811, 8.13, 5.706], [4.512, 8.522, 9.151], [0.859, 4.606, 8.623], [2.127, 0.318, 13.386], [1.141, 2.948, 11.901], [1.22, 8.806, 6.817], [3.508, 5.797, 17.105], [5.356, 5.399, 10.675], [9.922, 4.499, 6.08], [8.8, 5.603, 5.685], [1.813, 5.718, 7.928], [5.887, 7.891, 8.633], [3.633, 2.672, 16.946], [4.874, 3.109, 13.867], [7.232, 2.5, 12.834], [4.932, 5.23, 8.084], [3.539, 5.602, 5.862], [5.033, 9.45, 10.376], [10.106, 2.566, 11.664], [0.9, 5.006, 5.564], [6.498, 5.065, 13.073], [1.848, 8.209, 9.855], [8.015, 7.964, 10.259], [6.726, 7.117, 19.145], [4.967, 3.49, 6.169], [1.839, 7.519, 6.074], [2.138, 2.203, 10.834], [8.409, 1.913, 6.046], [7.998, 6.759, 7.922], [3.024, 1.074, 8.408], [6.821, 5.45, 22.924], [7.933, 3.701, 22.633], [2.925, 9.428, 19.366], [10.654, 0.198, 22.436], [9.453, 0.918, 14.095], [8.264, 1.952, 24.447], [4.333, 0.232, 19.681], [5.455, 1.948, 24.399], [10.653, 3.694, 22.432], [4.157, 0.198, 24.022], [6.792, 0.609, 18.358], [2.685, 0.197, 22.63], [7.934, 0.203, 22.634], [0.878, 1.31, 14.912], [1.569, 1.948, 22.913], [9.066, 5.633, 19.749], [1.571, 8.948, 22.915], [3.013, 8.949, 24.445], [3.012, 1.95, 24.438], [9.409, 3.698, 24.02], [1.571, 5.447, 22.914], [7.804, 3.909, 20.154], [7.002, 2.072, 20.745], [1.5, 1.905, 20.769], [6.822, 8.952, 22.922], [7.869, 6.275, 15.371], [8.5, 7.893, 19.742], [1.509, 5.275, 20.716], [5.405, 0.201, 22.439], [5.046, 6.441, 20.173], [0.544, 5.916, 19.146], [9.408, 0.2, 24.022], [8.266, 5.449, 24.45], [2.436, 8.464, 15.759], [10.707, 1.949, 24.392], [5.455, 5.449, 24.398], [2.683, 7.198, 22.632], [6.819, 1.951, 22.923], [8.981, 10.504, 16.529], [9.072, 2.647, 18.682], [4.158, 7.197, 24.024], [4.155, 3.698, 24.022], [6.172, 0.281, 20.237], [10.652, 7.197, 22.432], [5.455, 8.948, 24.395], [2.705, 2.046, 15.735], [3.012, 5.448, 24.444], [3.322, 6.568, 15.666], [6.699, 5.309, 20.871], [9.411, 7.198, 24.023], [8.265, 8.954, 24.449], [6.956, 4.013, 18.342], [2.559, 3.588, 20.152], [9.216, 9.841, 19.475], [5.404, 7.198, 22.439], [10.707, 5.446, 24.388], [5.404, 3.698, 22.44], [2.684, 3.7, 22.627], [10.707, 8.943, 24.391], [9.692, 5.035, 17.198], [0.496, 7.718, 16.238], [7.009, 9.03, 20.76], [1.108, 10.464, 18.542], [10.277, 9.249, 17.529], [10.446, 2.494, 16.278], [7.933, 7.202, 22.639], [8.529, 1.341, 11.843], [10.777, 0.292, 20.341], [2.872, 8.598, 17.581], [3.243, 2.641, 18.471], [3.968, 9.752, 15.352], [10.635, 7.8, 19.098], [9.867, 6.34, 15.052], [7.092, 3.52, 15.302], [9.626, 10.107, 11.674], [9.92, 6.247, 12.495], [3.731, 4.261, 16.454], [8.57, 7.863, 17.698], [1.049, 5.108, 14.81], [2.616, 9.467, 12.584], [2.182, 5.84, 17.976], [4.851, 6.178, 17.898], [1.506, 4.616, 11.975], [5.973, 7.537, 12.137], [7.147, 6.056, 17.359], [4.41, 9.616, 12.772], [7.268, 1.99, 17.026], [6.98, 9.989, 12.188], [5.041, 1.924, 16.59], [1.492, 9.33, 20.809], [4.106, 4.752, 20.192], [8.79, 8.38, 12.153], [4.775, 0.855, 14.582], [2.924, 4.562, 14.172], [3.805, 7.907, 20.132], [8.735, 8.872, 14.347], [10.191, 3.448, 17.658]]}, "run_times": ["melt and quench of 2 cells with the learned potential PET-MAD, 64 runs (169 atoms): 2,076 to 7,426 s each on 4 vCPUs (AMD EPYC, Intel Xeon).", "r²SCAN relaxation, 126 runs (169 atoms): 527 to 4,284 s each on 16 vCPUs (AMD EPYC, Intel Xeon).", "HSE06 single point, 4 runs (169 atoms): 1,064 to 1,341 s each on 16 vCPUs (AMD EPYC, Intel Xeon).", "r²SCAN relaxation, with no result as it passed its time limit: 21,604 s on 16 vCPUs (Intel Xeon)."]}